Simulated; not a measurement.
{"property": "core-level binding energies and their shifts (XPS)", "surface": "Ru(0001), with a full layer of H in fcc hollows", "species": "Hf(NEt2)4 (tetrakis(diethylamido)hafnium), after a reaction on the surface. It has become C16H41HfN4 (with H from the slab, with no bond to the surface). Within the slab 3 Ru–H bonds opened.", "structure_from": "r²SCAN+rVV10 in our DFT code relaxed it, after a search with a learned potential. That search was for the whole adsorbate and met this product on the way, so other products may lie lower, and the barrier to it wasn't calculated. In that functional it lies at -1.67 eV from the clean slab and the free adsorbate.", "series": ["Core levels of the products of the adsorption of compounds of Hf on Ru(0001), with a full layer of H in fcc hollows, changing the ligands", "Core levels of the products of the adsorption of Hf(NEt2)4 on Ru(0001), changing how the surface is ended"], "slab": "The slab was cut from the bulk crystal, with 4 atomic layers. The lowest 2 are held at the bulk's places. Its pattern was then repeated in a wider cell. Here its cell has 100 Ru, 65 H, Hf, 16 C and 4 N in all, on 1.57 nm², which makes 0.63 of the added species per nm².", "definition": "A binding energy is the energy that takes one electron out of that atom's core shell, with the other electrons relaxed and the nuclei held, as in the main line of an X-ray photoelectron spectrum (XPS). It counts from the Fermi level. For a shift from a gas, the clean face's work function is added. A shift is this line less the other, so that a positive one is a higher binding energy. Its initial-state part is the change in the depth of the shell's Kohn–Sham level without a hole, and its final-state part is the rest, which is negative where the hole is better screened. Satellites, multiplets and vibrations are left out.", "method": "Plane-wave PAW DFT in VASP 6.6.1, in r²SCAN, RPBE and PBEsol, all on that one structure, with a cutoff of 450 eV, real-space projectors, Gaussian smearing of 0.15 eV, a shifted 3×3 mesh, and the Coulomb kernel cut off across the vacuum. The PAW files are Ru, H, Hf_sv_GW, C and N_GW. Each energy is the difference of two self-consistent total energies, with and without the hole (ΔSCF). The hole is spherical and has no spin, and the rest of the core is frozen. The runs have no spin. The electron goes to the Fermi level. Our own classical correction, for a charge and its mirror image with the calculated dipole, takes out the repulsion of the hole's periodic images. Charges are Bader's, from critic2, and count the hole's own. They're only a rough guide to a shift, since a hole makes its atom's basin swell, and the border between two atoms of one element moves easily. So a species' gain of Bader electrons overstates what the hole draws from the slab, most of all where its atom is bonded to the surface. A bond here is a distance within about 0.4 Å of the sum of two covalent radii.", "scale": "The calculation gives only differences, so each functional is made to match one measured line of each element, which no shift depends on: Hf 4f7/2 at 14.2 eV from the Fermi level in hafnium (as given by the X-Ray Data Booklet); N 1s at 405.52 eV in NH3 gas (as given by Jana and Herbert, 2023); C 1s at 290.84 eV in CH4 gas (as given by Wang and Chong, 2025); Ru 3d5/2 at 280 eV from the Fermi level in ruthenium (as given by the X-Ray Data Booklet).", "known_errors": "Our lab check was on faces of metals, clean and with atoms or small molecules. r²SCAN missed 19 measured shifts of the substrate's own top atoms by 0.07 eV on average, or 20% of their mean size (RPBE by 0.06 eV and PBEsol by 0.06 eV), and by 0.1 at most, and had the right sign in 15 of the 15 of 0.2 eV or more. It missed 34 binding energies by 0.20 eV on average, or 0.05% (RPBE by 0.26 eV and PBEsol by 0.27 eV), and by 0.7 at most. In a change of those from one species or surface to another it missed by 0.29 eV, or 23% of the changes' mean size. That met our own marks. It had no case like this one, with such a species on this sort of substrate, so these values' errors may be larger. A transition metal's own line in a compound is less sure: r²SCAN missed 6 measured shifts of Ti, Cr, Fe and Co between gases by 0.45 eV on average, or 18% (HSE06 by 0.30 eV). The scale of Hf is set in a metallic crystal, and carries over to other materials less well. On such scales r²SCAN's binding energies of gases were off from measurements by -0.1 to +0.1 eV for Sn, -1.2 to -0.3 eV for Ti, -1.1 to -0.3 eV for Cr, +0.3 to +0.4 eV for Fe and +0.2 to +0.9 eV for Co (at most 0.3%), and no other element was tested. A distance between such a line and another element's has that error too, and shifts between like compounds should be surer. On the molecules by which we chose the PAW files, r²SCAN's shifts differed on average from those of all-electron PySCF, whose whole core relaxes, by 0.04 eV for Hf (2%; 3 molecules; 0.25 eV in the final-state part alone), 0.04 eV for N (1%; 8 molecules; 0.02 eV in the final-state part alone), 0.05 eV for C (1%; 10 molecules; 0.03 eV in the final-state part alone) and 0.34 eV for Ru (5%; 3 molecules; 0.07 eV in the final-state part alone). In tests on Al, Cu or Ru, a line moved by 0.02 eV on average and 0.07 at most with the holes twice as far apart, at the same coverage (6 holes, in PBEsol); by 0.01 eV on average and 0.02 at most with a finer k-mesh (6 holes, in PBEsol); by 0.04 eV on average and 0.14 at most with a cutoff of 600 eV and exact projectors (6 holes, in r²SCAN). At the top of a tall species the holes' distance moved one by 0.11 eV. No thicker slab of a metal was tested. No shift of a surface species from a free molecule was checked against measurements, and such a one also has the error of the face's vacuum level. The lines are for this coverage, and include the field of the species in the other cells. In three PBEsol tests outside metals, a quarter of the coverage moved a line by 0.14 to 0.37 eV, or 14 to 27% of the species' change to the vacuum level. A line also depends on its structure: bonds 0.02 Å shorter moved one molecule's Hf 4f by 0.22 eV.", "substrate": {"about": "Its own lines are of a hole in a supercell of 96 atoms of the bulk crystal, at the slab's calculated lattice. The scales' crystals have lattices of their own, so even a pure metal's line can differ a little from the one that sets its scale.", "binding_energy_eV": {"Ru 3d5/2": {"r²SCAN": 279.99, "RPBE": 280.0, "PBEsol": 279.99}}, "clean_face's_work_function_eV": {"r²SCAN": 5.0, "RPBE": 4.84, "PBEsol": 5.03}, "work_function_with_the_species_in_r²SCAN_eV": 3.0}, "lines": [{"line": "Hf 4f7/2", "atom": "Hf1", "which_is": "Hf in C16H41HfN4 (which has no bond to the surface), bonded to 4 N", "atoms_like_it_with_itself": 1, "bond_lengths_ang": {"N": [2.0, 2.0, 2.01, 2.31]}, "height_over_the_clean_face's_outermost_heavy_atom_ang": 4.9, "doubt": "The hole draws much of an electron from the slab, although its species has no bond to the surface. That state may be weak in a spectrum, whose main line would then lie higher.", "binding_energy_eV": {"r²SCAN": 16.07, "RPBE": 15.92, "PBEsol": 15.74}, "shifts": [{"from": "free Hf(NEt2)4's Hf bonded to 4 N", "eV": {"r²SCAN": 1.02, "RPBE": 0.91, "PBEsol": 0.99}, "initial-state_part_in_r²SCAN_eV": 2.65, "final-state_part_in_r²SCAN_eV": -1.63}], "in_r²SCAN": {"bader_charge_without_and_with_the_hole_e": [2.29, 2.11], "species'_gain_of_bader_electrons_with_the_hole": 0.78, "correction_for_the_hole's_images_already_included_eV": -0.02}}, {"line": "N 1s", "atom": "N2", "which_is": "N in C16H41HfN4 (which has no bond to the surface), bonded to H, 2 C and Hf", "atoms_like_it_with_itself": 1, "bond_lengths_ang": {"H": [1.03], "C": [1.49, 1.5], "Hf": [2.31]}, "height_over_the_clean_face's_outermost_heavy_atom_ang": 3.8, "doubt": "With a hole in every cell the work function is under 2 eV, so the species probably draws too many electrons. In one such test, putting the holes twice as far apart cut those by 30%, and the line by 0.11 eV.", "binding_energy_eV": {"r²SCAN": 400.8, "RPBE": 400.82, "PBEsol": 400.75}, "shifts": [{"from": "free Hf(NEt2)4's N bonded to 2 C and Hf", "eV": {"r²SCAN": 3.26, "RPBE": 3.18, "PBEsol": 3.04}, "initial-state_part_in_r²SCAN_eV": 4.22, "final-state_part_in_r²SCAN_eV": -0.96}], "in_r²SCAN": {"bader_charge_without_and_with_the_hole_e": [-1.23, -1.24], "species'_gain_of_bader_electrons_with_the_hole": 0.34, "correction_for_the_hole's_images_already_included_eV": -0.09}}, {"line": "C 1s", "atom": "C3", "which_is": "C in C16H41HfN4 (which has no bond to the surface), bonded to 2 H, N and C", "atoms_like_it_with_itself": 5, "bond_lengths_ang": {"H": [1.1, 1.1], "N": [1.46], "C": [1.53]}, "height_over_the_clean_face's_outermost_heavy_atom_ang": 5.4, "doubt": "With a hole in every cell the work function is under 2 eV, so the species probably draws too many electrons. In one such test, putting the holes twice as far apart cut those by 30%, and the line by 0.11 eV. The hole draws much of an electron from the slab, although its species has no bond to the surface. That state may be weak in a spectrum, whose main line would then lie higher.", "binding_energy_eV": {"r²SCAN": 286.67, "RPBE": 286.64, "PBEsol": 286.57}, "shifts": [{"from": "free Hf(NEt2)4's C bonded to 2 H, N and C (the mean of 8 such atoms, at 290.67 eV in r²SCAN, which lie from 290.57 to 290.90)", "eV": {"r²SCAN": 1.0, "RPBE": 0.9, "PBEsol": 0.91}, "initial-state_part_in_r²SCAN_eV": 1.81, "final-state_part_in_r²SCAN_eV": -0.81}], "in_r²SCAN": {"bader_charge_without_and_with_the_hole_e": [0.41, -0.73], "species'_gain_of_bader_electrons_with_the_hole": 0.41, "range_of_the_like_atoms'_initial-state_shifts_from_this_one_eV": [-0.41, 0.28], "correction_for_the_hole's_images_already_included_eV": -0.12}}, {"line": "C 1s", "atom": "C4", "which_is": "C in C16H41HfN4 (which has no bond to the surface), bonded to 2 H, N and C", "atoms_like_it_with_itself": 3, "bond_lengths_ang": {"H": [1.09, 1.1], "N": [1.5], "C": [1.52]}, "height_over_the_clean_face's_outermost_heavy_atom_ang": 4.0, "doubt": "With a hole in every cell the work function is under 2 eV, so the species probably draws too many electrons. In one such test, putting the holes twice as far apart cut those by 30%, and the line by 0.11 eV.", "binding_energy_eV": {"r²SCAN": 286.95, "RPBE": 286.96, "PBEsol": 286.8}, "shifts": [{"from": "free Hf(NEt2)4's C bonded to 2 H, N and C (the mean of 8 such atoms, at 290.67 eV in r²SCAN, which lie from 290.57 to 290.90)", "eV": {"r²SCAN": 1.28, "RPBE": 1.22, "PBEsol": 1.15}, "initial-state_part_in_r²SCAN_eV": 2.52, "final-state_part_in_r²SCAN_eV": -1.24}], "in_r²SCAN": {"bader_charge_without_and_with_the_hole_e": [0.27, -0.8], "species'_gain_of_bader_electrons_with_the_hole": 0.29, "correction_for_the_hole's_images_already_included_eV": -0.1}}, {"line": "N 1s", "atom": "N5", "which_is": "N in C16H41HfN4 (which has no bond to the surface), bonded to 2 C and Hf", "atoms_like_it_with_itself": 3, "bond_lengths_ang": {"C": [1.46, 1.47], "Hf": [2.0]}, "height_over_the_clean_face's_outermost_heavy_atom_ang": 4.4, "doubt": "With a hole in every cell the work function is under 2 eV, so the species probably draws too many electrons. In one such test, putting the holes twice as far apart cut those by 30%, and the line by 0.11 eV.", "binding_energy_eV": {"r²SCAN": 398.61, "RPBE": 398.63, "PBEsol": 398.69}, "shifts": [{"from": "free Hf(NEt2)4's N bonded to 2 C and Hf", "eV": {"r²SCAN": 1.06, "RPBE": 0.99, "PBEsol": 0.99}, "initial-state_part_in_r²SCAN_eV": 2.24, "final-state_part_in_r²SCAN_eV": -1.18}], "in_r²SCAN": {"bader_charge_without_and_with_the_hole_e": [-1.28, -1.19], "species'_gain_of_bader_electrons_with_the_hole": 0.39, "range_of_the_like_atoms'_initial-state_shifts_from_this_one_eV": [-0.18, 0.18], "correction_for_the_hole's_images_already_included_eV": -0.11}}, {"line": "C 1s", "atom": "C6", "which_is": "C in C16H41HfN4 (which has no bond to the surface), bonded to 3 H and C", "atoms_like_it_with_itself": 8, "bond_lengths_ang": {"H": [1.09, 1.09, 1.09], "C": [1.52]}, "height_over_the_clean_face's_outermost_heavy_atom_ang": 4.0, "doubt": "With a hole in every cell the work function is under 2 eV, so the species probably draws too many electrons. In one such test, putting the holes twice as far apart cut those by 30%, and the line by 0.11 eV.", "binding_energy_eV": {"r²SCAN": 285.23, "RPBE": 285.31, "PBEsol": 285.16}, "shifts": [{"from": "free Hf(NEt2)4's C bonded to 3 H and C", "eV": {"r²SCAN": 0.25, "RPBE": 0.22, "PBEsol": 0.21}, "initial-state_part_in_r²SCAN_eV": 1.57, "final-state_part_in_r²SCAN_eV": -1.32}], "in_r²SCAN": {"bader_charge_without_and_with_the_hole_e": [0.01, -1.09], "species'_gain_of_bader_electrons_with_the_hole": 0.24, "range_of_the_like_atoms'_initial-state_shifts_from_this_one_eV": [-0.07, 0.62], "correction_for_the_hole's_images_already_included_eV": -0.12}}, {"line": "Ru 3d5/2", "atom": "Ru7", "which_is": "surface Ru bonded to 2 H and 9 Ru", "atoms_like_it_with_itself": 3, "bond_lengths_ang": {"H": [1.88, 1.89], "Ru": "2.60 to 2.72"}, "height_over_the_clean_face's_outermost_heavy_atom_ang": 0.0, "binding_energy_eV": {"r²SCAN": 279.71, "RPBE": 279.73, "PBEsol": 279.72}, "shifts": [{"from": "the substrate's own line", "eV": {"r²SCAN": -0.28, "RPBE": -0.27, "PBEsol": -0.27}, "initial-state_part_in_r²SCAN_eV": -0.21, "final-state_part_in_r²SCAN_eV": -0.07}], "in_r²SCAN": {"bader_charge_without_and_with_the_hole_e": [0.1, -0.21], "correction_for_the_hole's_images_already_included_eV": 0.0}}], "agreement_of_the_functionals": {"shifts_whose_sign_they_agree_on": 7, "shifts_whose_sign_they_disagree_on": 0, "their_mean_span": "0.10 eV, or 8% of the shifts' mean size"}, "clean_face's_top_atoms'_binding_energies_in_r²SCAN_eV": ["Ru bonded to 3 H and 9 Ru, 0.0 Å deep: 279.77", "Ru bonded to 12 Ru, 2.1 Å deep: 280.10"], "structure": {"about": "In Å, with z along the outward normal. The atoms with lines are numbered, and the rest of the species and the slab's nearest atoms follow.", "cell_ang": [[13.485, 0.0, 0.0], [-6.743, 11.678, 0.0], [0.0, 0.0, 26.0]], "atoms": ["Hf1 0.00 0.00 0.00", "N2 -0.97 -1.80 -1.07", "C3 -0.25 3.08 0.60", "C4 0.02 -2.91 -0.84", "N5 1.95 0.04 -0.43", "C6 -2.92 2.66 -0.80", "Ru7 -2.47 -3.89 -4.88", "H -1.01 -1.65 -2.09", "C 3.60 1.94 -0.34", "C 2.62 1.11 -1.16", "C 2.85 -0.98 0.12", "C 3.72 -1.69 -0.91", "H 3.10 2.38 0.54", "H 4.45 1.35 0.01", "H 3.99 2.75 -0.95", "H 1.85 1.76 -1.58", "H 3.15 0.69 -2.03", "H 3.49 -0.54 0.89", "H 2.24 -1.73 0.64", "H 3.11 -2.14 -1.70", "H 4.42 -1.01 -1.40", "H 4.30 -2.48 -0.43", "C 1.00 -1.92 3.67", "C 0.98 -0.55 3.00", "N -0.03 -0.42 1.97", "C -1.41 -0.41 2.45", "C -1.76 0.73 3.40", "H 1.81 -1.98 4.39", "H 1.15 -2.71 2.92", "H 0.07 -2.13 4.19", "H 0.86 0.22 3.77", "H 1.95 -0.36 2.54", "H -1.68 -1.37 2.90", "H -2.08 -0.32 1.57", "H -1.49 1.69 2.95", "H -1.23 0.63 4.35", "H -2.83 0.73 3.62", "C 0.35 4.19 -0.26", "N -0.62 1.90 -0.16", "C -1.57 2.11 -1.24", "H 1.22 3.83 -0.82", "H -0.37 4.58 -0.98", "H 0.67 5.02 0.37", "H -1.12 3.48 1.14", "H 0.47 2.77 1.36", "H -1.73 1.14 -1.77", "H -1.15 2.75 -2.02", "H -2.83 3.70 -0.48", "H -3.63 2.64 -1.64", "H -3.34 2.08 0.02", "C -3.32 -1.03 -0.83", "C -2.35 -2.17 -0.64", "C -0.45 -4.30 -1.21", "H -3.07 -0.15 -0.24", "H -4.33 -1.35 -0.55", "H -3.37 -0.73 -1.88", "H -2.29 -2.48 0.41", "H -2.68 -3.03 -1.23", "H 0.30 -2.88 0.22", "H 0.90 -2.64 -1.43", "H 0.40 -4.98 -1.17", "H -0.84 -4.33 -2.23", "H -1.22 -4.68 -0.53", "H -3.81 -4.66 -3.81", "H -2.46 -2.33 -3.82", "H 2.89 -2.32 -3.83", "H -3.84 0.03 -3.83", "H 0.19 -2.32 -3.83", "H 4.27 0.01 -3.83", "H 0.22 2.34 -3.82", "H -2.50 2.35 -3.85", "H -1.14 0.00 -3.82", "H 2.91 2.38 -3.83", "H 1.54 0.01 -3.81", "Ru -1.14 -3.09 -6.97", "Ru -2.49 -5.43 -6.97", "Ru -3.83 -3.10 -6.96", "H -1.14 4.69 -3.81", "Ru 0.19 -3.89 -4.88", "Ru -1.14 -6.18 -4.88", "Ru -3.82 -6.20 -4.84", "Ru -1.14 -1.56 -4.84", "H -5.19 2.36 -3.81", "Ru -5.19 -3.87 -4.84", "Ru -3.84 -1.54 -4.85", "Ru 2.91 0.80 -4.86", "Ru -1.14 3.14 -4.86"]}, "run_times": ["the ground state of a slab in VASP, in PBEsol and then RPBE and then r²SCAN (186 atoms): 8,233 s on 16 vCPUs (AMD EPYC).", "a core hole of a slab in VASP, in PBEsol and then RPBE and then r²SCAN, 7 runs (186 atoms): 9,654 to 22,954 s each on 16 vCPUs (AMD EPYC, Intel Xeon)."]}